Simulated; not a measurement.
{"formula": "LaNiPtSn2", "space_group": "P4/nmm", "property": "Mössbauer parameters", "of": {"nucleus": "119Sn"}, "method": {"name": "r²SCAN", "program": "dft", "known_error": "In our tests its isomer shifts missed 27 measured ones by 0.12 mm/s on average, and its splittings were typically a quarter off, and too large for tin(II)."}, "notes": ["The parameters are for atoms at rest. Velocities are for the γ ray of 23.87 keV. The splitting has the sign of eQVzz, for the excited level's tabulated quadrupole moment Q of −132 mb (Stone, IAEA, INDC(NDS)-0833, 2021). A site's number counts its element's sites in the structure's order.", "The isomer shift is against CaSnO₃ or SnO₂, from the density at the nucleus by a straight line that is fitted to the measured shifts of 27 sites. How well it ranks similar crystals hasn't been tested.", "Spin–orbit coupling is left out, which can move the gradients at and beside Pt and Sn. In our tests it moved some heavy elements' by next to nothing, and Bi's in Bi₂Se₃ by over half."], "caution": "The crystal's structure or ground state is in some doubt; see the notes after the results.", "values": {"sites": {"Sn1": {"isomer_shift_mm_per_s": 1.72, "quadrupole_splitting_mm_per_s": 0.94, "Vzz_1e21_V_per_m2": -11.3, "asymmetry": 0, "Vzz_axis": "along c"}, "Sn2": {"isomer_shift_mm_per_s": 1.65, "quadrupole_splitting_mm_per_s": 0.17, "Vzz_1e21_V_per_m2": -2.06, "asymmetry": 0, "Vzz_axis": "along c (towards a neighbouring Ni)"}}, "mean_isomer_shift_mm_per_s": 1.69}, "structure": {"origin_choice": 2, "cell": {"a": 4.561, "c": 10.258}, "sites": [["La", "2c", 0.25, 0.25, 0.2454], ["Ni", "2c", 0.25, 0.25, 0.6168], ["Pt", "2a", 0.75, 0.25, 0], ["Sn", "2b", 0.75, 0.25, 0.5], ["Sn", "2c", 0.25, 0.25, 0.8598]], "relaxed_in": "r²SCAN", "starting_structure": "a calculated one from the Open Quantum Materials Database"}, "ground_state": {"method": "r²SCAN", "program": "dft", "energy_above_hull_meV_per_atom": 28, "magnetic_order": "none"}, "notes_on_the_results": {"notes": ["By Löwdin's projections, Sn1's valence shell holds 1.41 s and 2.92 p electrons, of which the p orbital along the axis of Vzz holds 1.10 electrons, and the two across it 0.91 each on average; Sn2's valence shell holds 1.39 s and 2.91 p electrons, of which the p orbital along the axis of Vzz holds 0.96 electrons, and the two across it 0.98 each on average. These counts move charge from anions to cations, so they compare only between sites with like neighbours, and to about 0.03 electron. In our tests an imbalance of under 0.2 electron followed the gradient poorly. In a few test crystals an s electron was worth about +3.6 mm/s of shift, and a p electron −0.4.", "The remaining notes are on the crystal's structure and ground state.", "Another structure of this formula, one from OQMD in space group P2_1/m, lies 25 meV per atom below the crystal."]}, "run_times": {"this_property": ["r²SCAN single point with electric field gradients, 2 runs (10 atoms): 8 s (968 k-points) and 35 s (1,960 k-points) on 16 vCPUs.", "r²SCAN single point (10 atoms, 432 k-points): 53 s on 4 vCPUs (Intel Xeon).", "Together these used 15 vCPU-minutes."]}}